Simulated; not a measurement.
{"formula": "LiCa2Br5", "space_group": "Cmcm", "property": "relaxed structure and formation energy", "method": {"name": "r²SCAN+rVV10", "program": "dft"}, "notes": ["A learned potential took the relaxation's first steps, and DFT finished it. No distortion of lower symmetry was looked for, except any that an order of spins or orbitals brings, so the crystal may be unstable against one.", "The hull is built from a list of measured and predicted phases of these elements, in the same method. Most of those were relaxed by a learned potential and then loosely by DFT, which in a few left the potential's cell as it was.", "A label such as Br1 counts that element's sites, in the structure's order.", "The formation energy is relative to bcc Li, fcc Ca and solid Br₂.", "Our list of phases has no other structure of this formula, so none was compared.", "The gap of a halide in r²SCAN+rVV10 is typically 25 to 35% too narrow, by our tests."], "values": {"formation_energy_eV_per_atom": -2.094, "energy_above_hull_meV_per_atom": 64, "cohesive_energy_eV_per_atom": 3.78, "band_gap_eV": 5.08, "gap_is_direct": false, "least_direct_gap_eV": 5.1, "density_g_per_cm3": 3.09, "volume_Å3_per_atom": 32.7, "magnetic_order": "none", "dimensions_of_bonding": 3, "is_polar": false, "nearest_neighbours_Å": {"Li–Br": 2.56, "Ca–Br": 2.81}, "neighbours": {"Li": "6 Br (2 at 2.56, 2 at 2.93 and 2 at 3.10 Å, the nearest two 87° apart)", "Ca": "6 Br at 2.81 to 2.99 Å [CaBr₆ octahedron, angles 79 to 102°]", "Br1": "2 Ca at 2.91 Å and 2 Li at 2.93 Å", "Br2": "1 Li at 2.56 Å and 2 Ca at 2.81 and 2.84 Å", "Br3": "3 Ca (2 at 2.87 and 1 at 2.99 Å) and 1 Li at 3.10 Å"}, "lowest_mixture_of_other_formulas": [{"formula": "CaBr2", "space_group": "R-3m", "share_of_atoms": 0.75, "formation_energy_eV_per_atom": -2.298, "structure_is_from": "Alexandria"}, {"formula": "LiBr", "space_group": "Fm-3m", "share_of_atoms": 0.25, "formation_energy_eV_per_atom": -1.736, "structure_is_from": "the Materials Project"}], "energy_above_that_mixture_meV_per_atom": 64}, "structure": {"cell": {"a": 5.687, "b": 13.344, "c": 13.788}, "sites": [["Li", "4c", 0, 0.1948, 0.25], ["Ca", "8f", 0, 0.1463, 0.5645], ["Br", "4c", 0, 0.7491, 0.25], ["Br", "8f", 0, 0.0555, 0.1221], ["Br", "8f", 0, 0.3264, 0.0644]], "relaxed_in": "r²SCAN+rVV10", "before_relaxation": {"source": "a calculated one from the Alexandria database", "space_group": "Cmcm", "cell": {"a": 5.735, "b": 13.828, "c": 13.946}, "sites": [["Li", "4c", 0, 0.1902, 0.25], ["Ca", "8f", 0, 0.1444, 0.564], ["Br", "4c", 0, 0.7542, 0.25], ["Br", "8f", 0, 0.053, 0.1213], ["Br", "8f", 0, 0.3184, 0.0665]]}}, "notes_on_the_results": {"notes": ["Through its 6 Br, Li shares edges with 6 Ca, and corners with 2 Li (Li–Br–Li 151°) and 2 Ca. Through its 6 Br, Ca shares edges with 3 Li and 3 Ca, and corners with 1 Li and 3 Ca (Ca–Br–Ca 123 to 165°).", "The CaBr₂ in the mixture lies 7 meV per atom below a measured form, which is in space group Pnnm (COD 4031227).", "No moments survive from a start with parallel spins.", "The band gap is indirect, from Γ to the zone-boundary point k = (0, 1, 0). The least direct gap lies at Γ. Here k is in the reciprocal axes of the conventional cell."], "on_the_method": {"known_error": "On compounds with a large volume per atom in our tests, it missed measured formation enthalpies by 0.06 eV per atom and volumes by 1.7% on average. Its competing phases and elements may have used any of our builds. Put on one zero, their energies agreed within 0.13 meV per atom in nine of ten, but about one magnetic run in fifty ended in another state."}}, "run_times": {"relaxation_and_ground_state": ["The learned potential PET-MAD, first guess at the structure, which DFT may not use (16 atoms): 21 s on 4 vCPUs (Intel Xeon).", "r²SCAN+rVV10 single point (16 atoms, 16 k-points, spin-polarised): 14 s on 4 vCPUs (Intel Xeon).", "r²SCAN+rVV10 single point (16 atoms, 80 k-points): 6 s on 16 vCPUs (Intel Xeon).", "r²SCAN+rVV10 relaxation (16 atoms, 16 k-points, 6 steps): 6 s on 16 vCPUs (Intel Xeon).", "r²SCAN+rVV10 single point with band energies, 2 runs (16 atoms, 16 k-points): 7 s (bands at 15 k-points) and 10 s (bands at 44 k-points) on 16 vCPUs (Intel Xeon).", "Together these used 10 vCPU-minutes."]}}